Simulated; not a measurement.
{"formula": "Pu7SeBr12", "space_group": "R-3", "property": "Bader charges", "method": {"name": "r²SCAN+U (U = 1 eV on Pu), with Bader's analysis of the density", "program": "our DFT code", "known_error": "In our tests on over 100 crystals, our DFT code's and VASP's mean charges of an element differed by 0.01 e in the median, and by about 0.3 e at most, in perchlorates, where our DFT code's match a calculation with all the electrons."}, "notes": ["Sites are numbered by element in the order of the structure's list, and are given only where an element's atoms differ by 0.05 e or more.", "A Bader charge is not an oxidation state: in a salt it's usually smaller, and in an alloy it also counts how the atoms share the space.", "Our own script averages the atoms' charges, and gives any maximum of the density on a bond between two like atoms of a non-metal or metalloid to those atoms.", "Electrons between the atoms, as in an electride, count as an atom's unless the density has a maximum there.", "The values leave out spin–orbit coupling.", "The remaining notes are on the crystal's structure and ground state.", "The ground state's moments on plutonium are the spins alone, without the orbital moments that spin–orbit coupling brings. The real moments on plutonium, and their order, may be quite different, and in many such metals they vanish.", "The ground state's two gaps alone don't show whether spin–orbit coupling has inverted the bands.", "r²SCAN+U can choose the wrong magnetic order, or give one to a crystal that really has none."], "caution": "The crystal's structure or ground state is in some doubt; see the notes after the results.", "structure": {"cell": {"a": 15.105, "c": 10.731}, "sites": [["Pu", "3a", 0, 0, 0], ["Pu", "18f", 0.0505, 0.1794, 0.3423], ["Se", "3b", 0, 0, 0.5], ["Br", "18f", 0.0218, 0.5889, 0.164], ["Br", "18f", 0.0489, 0.177, 0.8275]], "relaxed_in": "r²SCAN+U (U = 1 eV on Pu)", "starting_structure": "a calculated one from the Alexandria database"}, "values": {"mean_charges_e": {"Pu": 1.49, "Se": -1.52, "Br": -0.75}, "charges_of_unlike_sites_e": {"Pu1": 1.54, "Pu2": 1.49}, "mean_basin_volumes_Å3": {"Pu": 24.4, "Se": 31.4, "Br": 40.5}}, "ground_state": {"method": "r²SCAN+U", "program": "our DFT code", "energy_above_hull_meV_per_atom": 19, "magnetic_order": "ferromagnetic"}, "notes_on_the_results": {"notes": ["The basins leave out 3% of the cell, where the density is under 0.001 electrons per bohr³.", "The remaining notes are on the crystal's structure and ground state.", "The crystal comes out as a metal with its U, which suits insulators: a U favours moments, and an order of charges or orbitals that would open a gap can be missed."]}, "run_times": {"this_property": ["Our DFT code, r²SCAN+U single point with Bader charges (20 atoms, 162 k-points, spin-polarised): 5.1 min on 16 vCPUs (Intel Xeon)."]}}